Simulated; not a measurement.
{"formula": "BaPtGeO6", "space_group": "P312", "property": "orbital make-up of the electronic states", "method": {"name": "r²SCAN, with Löwdin's projections of the states", "program": "our DFT code", "known_error": "In our tests on 61 crystals, our DFT code and VASP agreed within 0.05 eV on a centre and 1 point on a share nine times in ten, but another choice of orbitals often changes a share by 10 to 60% of itself, and typically moves a centre by 0.1 eV, or by 0.3 for an early metal's d and 0.7 for a metal's p."}, "notes": ["Our DFT code projects the states on free atoms' orbitals, made orthogonal by Löwdin's method, and our own script averages over energy, so counts and shares are approximate.", "A shell's centre is the mean energy of the middle 80% of its filled states, over all its element's atoms, and its marks are the means around their 10% and 90% points. Its count includes its share of the bonds, so a formally empty shell has one too.", "What a shell has below the lowest energy that is counted, as in the 2s bands of N, O and F, is left out, so its count can be short.", "Energies are from the valence-band top, and states are counted down to −12 eV, or −17 for Ba 5p and Ge 4s. A shell may have gaps between its marks, so its centre is a mean and needn't be a level. Weight in a distant band can pull a mark far out, and the centre too.", "The shares of the highest filled and the lowest empty state are means over any states that are degenerate with them. Those within 0.3 eV can differ, since a flatter band nearby can outweigh that state.", "The rest of the states lies in shells that aren't named, such as most elements' outer s, or in no orbital, as between the atoms. Most metals' empty p shells aren't projected on, so their neighbours' counts and shares take in part of that weight.", "The empty d shell of Ba is projected on for the shares, and not for the counts.", "The d shell of Ba is wide enough to take in part of the neighbours' states, so its weight in the filled states can be too high.", "These states are calculated without spin–orbit coupling, which would split Ba 5p and Pt 5d, and could mix or swap the make-up of the band edges.", "The remaining notes are on the crystal's structure and ground state.", "The magnetic orders were compared without spin–orbit coupling, which is strong on Pt, and can change which is lowest.", "r²SCAN can choose the wrong magnetic order, or give one to a crystal that really has none."], "caution": "The crystal's structure or ground state is in some doubt; see the notes after the results.", "values": {"filled_shells": {"Ba 5p": {"electrons_per_atom": 5.9, "centre_eV": -10.73, "lower_mark_eV": -10.8, "upper_mark_eV": -9.5}, "Pt 5d": {"electrons_per_atom": 7.1, "centre_eV": -5.05, "lower_mark_eV": -7.0, "upper_mark_eV": -0.8}, "Ge 4s": {"electrons_per_atom": 0.6, "centre_eV": -7.34, "lower_mark_eV": -8.2, "upper_mark_eV": -4.0}, "Ge 4p": {"electrons_per_atom": 0.9, "centre_eV": -4.75, "lower_mark_eV": -6.9, "upper_mark_eV": -2.2}, "O 2p": {"electrons_per_atom": 4.9, "centre_eV": -2.97, "lower_mark_eV": -6.6, "upper_mark_eV": -0.9}}, "shares_within_0.3_eV_of_the_valence_band_top_percent": {"O 2p": 65, "Pt 5d": 29, "Ba 5d": 2, "Ge 4p": 1, "the rest": 2}, "shares_within_0.3_eV_of_the_conduction_band_bottom_percent": {"O 2p": 62, "Pt 5d": 32, "Ba 5d": 1, "Ge 4p": 1, "the rest": 3}, "shares_of_the_highest_filled_state_percent": {"O 2p": 71, "Pt 5d": 26, "Ba 5d": 1, "the rest": 1}, "shares_of_the_lowest_empty_state_percent": {"O 2p": 53, "Pt 5d": 40, "Ba 5d": 2, "the rest": 5}}, "structure": {"cell": {"a": 5.116, "c": 5.823}, "sites": [["Ba", "1a", 0, 0, 0], ["Pt", "1d", "1/3", "2/3", 0.5], ["Ge", "1f", "2/3", "1/3", 0.5], ["O", "6l", 0.3864, 0.0074, 0.6849]], "relaxed_in": "r²SCAN", "starting_structure": "a calculated one from the Alexandria database"}, "ground_state": {"method": "r²SCAN", "program": "our DFT code", "energy_above_hull_meV_per_atom": 101, "magnetic_order": "antiferromagnetic"}, "notes_on_the_results": {"notes": ["The highest energy at which Ba 5p holds most of the states is −10.53 eV, and the next band begins 2.10 eV above that.", "The remaining notes are on the crystal's structure and ground state.", "Without a U, the gap in r²SCAN of a compound with moments on an open d shell can be several times too narrow.", "By the formula's charges, its Pt has four 5d electrons, and in an octahedron spin–orbit coupling usually leaves such an ion with no moment (J = 0). So the real crystal may well have no moments on Pt, and no order of them. In our tests K₂OsBr₆ and Ba₂YIrO₆ kept their moments even with the coupling, though both are really non-magnetic (Warzanowski et al., doi:10.1103/PhysRevB.108.125120, 2023; and Hammerath et al., arXiv:1707.06027, 2017)."]}, "run_times": {"this_property": ["Our DFT code, r²SCAN single point with density of states, 2 runs (18 atoms, 147 k-points, 845-point k-mesh for the density of states, spin-polarised): 37 to 40 s each on 16 vCPUs (AMD EPYC).", "Of these, the runs added for the analysis of the shells (methods run: r²SCAN) used 9.9 vCPU-minutes.", "Of these, the runs added for the analysis of the band edges (methods run: r²SCAN) used 11 vCPU-minutes.", "A calculation may also rest on runs that weren't added for it."]}}